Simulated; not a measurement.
{"formula": "Y2FeCo3", "space_group": "P6_3/mmc", "property": "Bader charges", "method": {"name": "r²SCAN, with Bader's analysis of the density", "program": "our DFT code", "known_error": "In our tests on over 100 crystals, our DFT code's and VASP's mean charges of an element differed by 0.01 e in the median, and by about 0.3 e at most, in perchlorates, where our DFT code's match a calculation with all the electrons."}, "notes": ["A Bader charge is not an oxidation state: in a salt it's usually smaller, and in an alloy it also counts how the atoms share the space.", "Our own script averages the atoms' charges, and gives any maximum of the density on a bond between two like atoms of a non-metal or metalloid to those atoms.", "Electrons between the atoms, as in an electride, count as an atom's unless the density has a maximum there.", "The remaining notes are on the crystal's structure and ground state.", "r²SCAN puts the magnetic metals Cr, Fe and Co too low in energy beside many of their compounds, so one that has been made can seem unstable, most of all where that element is among its competing phases.", "r²SCAN can give a metal moments that are too large, or that the real one lacks, and can choose the wrong order."], "values": {"mean_charges_e": {"Y": 1.45, "Fe": -0.44, "Co": -0.82}, "mean_basin_volumes_Å3": {"Y": 14.8, "Fe": 15.8, "Co": 16.8}}, "structure": {"cell": {"a": 5.193, "c": 8.19}, "sites": [["Y", "4f", "1/3", "2/3", 0.0603], ["Fe", "2a", 0, 0, 0], ["Co", "6h", 0.8341, 0.6682, 0.25]], "relaxed_in": "r²SCAN", "starting_structure": "a calculated one from the Alexandria database"}, "ground_state": {"method": "r²SCAN", "program": "our DFT code", "energy_above_hull_meV_per_atom": 83, "magnetic_order": "ferromagnetic"}, "notes_on_the_results": {"notes": ["The remaining notes are on the crystal's structure and ground state.", "Another structure of this formula, one built by analogy with a form of Tb₂FeCo₃, in space group R-3m, lies 21 meV per atom below the crystal."]}, "run_times": {"this_property": ["Our DFT code, r²SCAN single point with Bader charges (12 atoms, 600 k-points, spin-polarised): 44 s on 16 vCPUs (Intel Xeon)."]}}